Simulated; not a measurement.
{"formula": "V12Zn3Ga", "space_group": "Pmmm", "property": "altermagnetism and spin splitting", "method": {"name": "r²SCAN", "program": "dft", "known_error": "Its classing of a given order agreed with a second analysis for all 137 antiferromagnets in our tests, so it is as sure as the calculated order and structure."}, "notes": ["In the calculated order, spins are opposed in all of the V3–V4 pairs at 2.38 Å and in all of the V3–V3 pairs at 2.39 Å. An element's sites are numbered as they come in the structure. The real crystal's pattern can be another.", "The remaining notes are on the crystal's structure and ground state.", "r²SCAN can give a metal moments that are too large, or that the real one lacks, and can choose the wrong order."], "caution": "The crystal's structure or ground state is in some doubt; see the notes after the results.", "values": {"is_altermagnet": false, "largest_spin_moment_within_a_sphere_μB": 1.31}, "structure": {"cell": {"a": 4.761, "b": 4.803, "c": 9.582}, "sites": [["V", "2m", 0, 0.2515, 0], ["V", "2n", 0, 0.2504, 0.5], ["V", "2s", 0.5, 0, 0.1245], ["V", "2s", 0.5, 0, 0.3729], ["V", "4x", 0.2514, 0.5, 0.2498], ["Zn", "1f", 0.5, 0.5, 0], ["Zn", "2q", 0, 0, 0.2502], ["Ga", "1h", 0.5, 0.5, 0.5]], "relaxed_in": "r²SCAN", "starting_structure": "a calculated one from the Alexandria database"}, "ground_state": {"method": "r²SCAN", "program": "dft", "energy_above_hull_meV_per_atom": 32, "magnetic_order": "antiferromagnetic"}, "notes_on_the_results": {"notes": ["It isn't an altermagnet, since an inversion takes one spin's atoms to the other's, which makes the two spins' bands the same at every k-point. None of the orders that were searched is one.", "The remaining notes are on the crystal's structure and ground state.", "In its magnetic order, a distortion shifts atoms by up to 0.09 Å, which is averaged out in the structure that is given."]}}